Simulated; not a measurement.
{"formula": "SrY(BO3)2", "space_group": "C2/c", "property": "band gap", "method": {"name": "HSE06, without phonons or spin–orbit coupling", "program": "dft", "known_error": "In our tests HSE06 and r²SCAN disagreed on which magnets are half-metals, as on Co₂MnSi and Co₂FeSi, and we have no test of one spin's gap against measurement."}, "notes": ["HSE06 exaggerates a metal's splitting of the spins, and can make a half-metal of one that really has no such gap, or no moments.", "The calculation keeps the crystal's symmetry, so it could miss a gap that needs orbitals or charges to order, or atoms to pair.", "The remaining notes are on the crystal's structure and ground state.", "r²SCAN can give a metal moments that are too large, or that the real one lacks, and can choose the wrong order."], "caution": "The crystal's structure or ground state is in some doubt; see the notes after the results.", "structure": {"cell": {"a": 8.151, "b": 9.781, "c": 6.677, "beta": 108.24}, "sites": [["Sr", "4e", 0, 0.1381, 0.25], ["Y", "4e", 0, 0.583, 0.25], ["B", "8f", 0.2453, 0.3697, 0.2579], ["O", "8f", 0.0892, 0.3828, 0.1026], ["O", "8f", 0.1902, 0.02, 0.6185], ["O", "8f", 0.1803, 0.2557, 0.6986]], "relaxed_in": "r²SCAN", "starting_structure": "a calculated one from the Alexandria database"}, "values": {"band_gap_eV": 0.0, "gap_of_one_spin_eV": 7.08, "sizes_of_the_largest_moments_within_atomic_spheres_μB": {"O": 0.17}}, "ground_state": {"method": "r²SCAN", "program": "dft", "energy_above_hull_meV_per_atom": 113, "band_gap_eV": 0.0, "magnetic_order": "ferromagnetic", "kind_of_order_is_decided_in_this_method": false}, "notes_on_the_results": {"notes": ["The valence and conduction bands overlap, by at least 0.24 eV.", "It is a half-metal in HSE06: the majority spin has a gap of 7.08 eV, with the Fermi level about 0.8 eV above the gap's lower edge.", "In r²SCAN it is a half-metal too.", "The remaining notes are on the crystal's structure and ground state.", "The magnetic order is undecided, since a rougher run with opposed spins, which are slight within the atomic spheres, ended near or below parallel spins and wasn't followed up.", "The crystal's carriers and moments are those of holes in its anions' p bands. A functional without exact exchange spreads such holes too far, and so can a hybrid on the same symmetric structure. A real crystal would probably trap them, on single anions or in bonds between two, and not be a magnetic metal."]}, "run_times": {"this_property": ["HSE06 single point with band energies (20 atoms, 63 k-points, bands at 11 k-points, spin-polarised): 44 s on 16 vCPUs (AMD EPYC)."]}}